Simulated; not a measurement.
{"formula": "CaInGa", "space_group": "P6_3mc", "property": "Bader charges", "method": {"name": "r²SCAN, with Bader's analysis of the density", "program": "our DFT code", "known_error": "In our tests on over 100 crystals, our DFT code's and VASP's mean charges of an element differed by 0.01 e in the median, and by about 0.3 e at most, in perchlorates, where our DFT code's match a calculation with all the electrons."}, "notes": ["A Bader charge is not an oxidation state: in a salt it's usually smaller, and in an alloy it also counts how the atoms share the space.", "Our own script averages the atoms' charges, and gives any maximum of the density on a bond between two like atoms of a non-metal or metalloid to those atoms.", "Electrons between the atoms, as in an electride, count as an atom's unless the density has a maximum there."], "values": {"mean_charges_e": {"Ca": 1.33, "In": -0.56, "Ga": -0.78}, "mean_basin_volumes_Å3": {"Ca": 14.7, "In": 30.3, "Ga": 26.9}}, "structure": {"cell": {"a": 4.68, "c": 7.582}, "sites": [["Ca", "2a", 0, 0, 0], ["In", "2b", "1/3", "2/3", 0.216], ["Ga", "2b", "1/3", "2/3", 0.8133]], "relaxed_in": "r²SCAN", "starting_structure": "a calculated one from the Open Quantum Materials Database"}, "ground_state": {"method": "r²SCAN", "program": "our DFT code", "energy_above_hull_meV_per_atom": 18, "magnetic_order": "none"}, "run_times": {"this_property": ["Our DFT code, r²SCAN single point with Bader charges (6 atoms, 847 k-points): 17 s on 4 vCPUs (AMD EPYC)."]}}